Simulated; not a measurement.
{"formula": "Cs2KZrF6", "space_group": "R-3", "property": "refractive index and optical absorption", "method": {"name": "r²SCAN by independent particles, moved to HSE06's gap, without excitons, local fields, phonons or spin–orbit coupling", "program": "dft", "known_error": "We have no test on magnets, and in our tests on 54 other crystals with direct gaps over 1.2 eV, it missed the refractive index measured below the gap by 3% on average."}, "notes": ["In a magnet one shift for all transitions is crude, and those within an ion's own shell, which colour many such crystals, are missing.", "The onsets share the error of HSE06's gap. We have no test on such magnets, and in our tests on 44 magnetic insulators of 3d metals HSE06 missed the measured gap by 0.7 eV on average.", "The remaining notes are on the crystal's structure and ground state.", "r²SCAN can choose the wrong magnetic order, or give one to a crystal that really has none."], "caution": "The crystal's structure or ground state is in some doubt; see the notes after the results.", "values": {"refractive_index_at_long_wavelengths": 1.57, "electronic_permittivity": 2.48, "refractive_index_at_589_nm": 1.61, "refractive_index_at_589_nm_by_polarisation": {"across c": 1.53, "along c": 1.78}, "birefringence_at_long_wavelengths": 0.127, "birefringence_at_589_nm": 0.246, "abbe_number": null, "onset_of_direct_absorption_at_1_per_μm_eV": 2.05, "onset_above_band_gap_eV": 0.17, "onset_of_direct_absorption_at_10_per_μm_eV": 4.37, "direct_absorption_at_589_nm_per_μm": 0.83, "efficiency_of_an_ideal_solar_cell_0.5_μm_thick_by_direct_absorption_percent": 14.5}, "structure": {"cell": {"a": 6.752, "c": 15.418}, "sites": [["Cs", "6c", 0, 0, 0.2515], ["K", "3a", 0, 0, 0], ["Zr", "3b", 0, 0, 0.5], ["F", "18f", 0.0219, 0.4721, 0.2346]], "relaxed_in": "r²SCAN", "starting_structure": "a calculated one from the Alexandria database"}, "ground_state": {"method": "r²SCAN", "program": "dft", "energy_above_hull_meV_per_atom": 42, "magnetic_order": "antiferromagnetic"}, "notes_on_the_results": {"notes": ["Every transition is moved up by 0.70 eV, which makes the least direct gap 1.94 eV, as in HSE06. The band gap in HSE06 is 1.88 eV, and without phonons nothing is absorbed between the two.", "The transition across r²SCAN's least direct gap is forbidden or nearly so: its Kane energy 2|p|²/m is under 0.01 eV. No transition at that point up to 3.0 eV higher has a mean Kane energy of 1 eV.", "Some polarisation reaches 1 per μm at 2.04 eV, and each has done so by 2.13 eV. But they don't all reach it at once until 2.59 eV. By axis, it is first reached at 2.04 eV across c and 2.13 eV along c.", "Up to 9 eV, the mean ε₂, smoothed by 0.1 eV, has peaks of 0.23 at 2.4 eV, 0.64 at 3.8 eV and 0.64 at 4.4 eV.", "Light of 589 nm lies above the direct gap, so the index there is the real part of a complex one, which we haven't tested and which can change fast with the wavelength. The mean index doesn't rise from 656 nm to 486, where it is 1.62 and 1.61, so it has no Abbe number.", "The mean indices, the absorption, its onsets and the efficiency are from n and k averaged over the three principal polarisations, whose permittivities are the eigenvalues of the complex tensor. The electronic permittivity is the mean of those eigenvalues in the static limit, and so needn't be the mean index squared. At 589 nm the three polarisations have indices of 1.53, 1.53 and 1.78, and coefficients 4πk/λ of 0.80, 0.80 and 0.90 per μm. Where the polarisations differ much, a real film or powder can be far from their mean, depending on its grains' size and orientation.", "Sunlight (AM1.5G) offers 17.6 mA/cm² above the band gap of 1.88 eV, of which a film 500 nm thick on a mirror, with no reflection at its front, absorbs 10.1 by direct transitions. With only the radiative loss of a perfect absorber with that gap, a film's efficiency would be 14.5%.", "The remaining notes are on the crystal's structure and ground state.", "Without a U, the gap in r²SCAN of a compound with moments on an open d shell can be several times too narrow."]}, "run_times": {"this_property": ["HSE06 single point with band energies (20 atoms, 25 k-points, bands at 4 k-points, spin-polarised): 82 s on 16 vCPUs (Intel Xeon).", "r²SCAN single point with independent-particle optics (20 atoms, 108 k-points, 169 bands, k·p interpolation between the k-points, spin-polarised): 75 s on 16 vCPUs (Intel Xeon).", "r²SCAN single point with independent-particle optics (20 atoms, 108 k-points, 1 k-point for the optics, 39 empty bands, spin-polarised): 42 s on 16 vCPUs (Intel Xeon).", "Together these used 53 vCPU-minutes."]}}